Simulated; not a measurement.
{"material": "amorphous SiO₂/largely crystalline HfO₂ with an oxide layer of 75% Mo and 25% V", "family": "dipole layers between amorphous silica and largely crystalline hafnia", "design": {"dopant": "V", "codopant": "Mo", "share": 75}, "added_cations_1e14_per_cm2": {"Mo": 5.44, "V": 1.81}, "method": "Learned potentials made this structure. NEP89 quenched the two films, and PET-MAD relaxed them, and then, with every mass set to 25 u, melted the middle of the stack at 5000 K, held it at 3200 K for 4.5 ps, cooled it to 1400 K in 9 ps and then to 100 K, and relaxed it. r²SCAN at 500 eV (PAW, Γ point, dipole correction) then relaxed it for up to 12 steps, towards 0.12 eV/Å. Atoms tagged 0 stayed where the potentials put them, and those tagged 2 moved as one body. The undoped stacks' and crystalline oxides' values were calculated beforehand in the DFT code, with the same PAW files. A threshold shift is the vacuum step of a blank, which is the same stack with a layer of HfO₂, less this stack's.", "check_against_measurements": "This method missed its check: for six elements, differences between mean shifts were 0.32 V off, where 0.25 was allowed and predicting no change gives 0.44. That supports a large change's direction, and not its size. The other quantities are unchecked. No measured shift was compared for Mo. No measured shift was compared for V.", "limits": "There is no silicon channel, gate metal or fixed charge, and the layer was put at the interface by hand. The potentials have no explicit long-range electrostatics. PET-MAD's energies favour large dipoles more than r²SCAN's do, so it probably exaggerates differences between layers. The slab's free faces can set its gap. The melt's height is fixed by an assumed volume for each oxide, which the added thickness mostly repeats.", "note": "This is one small glass. Its step scatters from glass to glass by 0.6 to 1.2 V, depending on the layer, so only the mean of many is a prediction. A state's shares are as the DFT code divides it among the atoms, and another division would give other shares.", "zero_of_the_shifts": "The blank only adds HfO₂ to HfO₂, which should shift nothing, yet its vacuum step lies 0.26 ± 0.05 V from that of the stack with no layer, for an unknown cause. So the zero of these shifts is unsure by about that much, and those from the blank were mostly more negative than the measured ones. This layer's mean shift is negative from the blank and positive from the stack with no layer, so the calculation doesn't show which way it moves a threshold.", "threshold_shift_of_all_cells_V": {"mean": -0.216, "standard_error": 0.086, "cells": 121, "mean_from_the_stack_with_no_layer": 0.033}, "r2SCAN": {"vacuum_step_hafnia_less_silica_eV": -1.244, "slab_gap_eV": 2.368, "highest_filled_state_shares": {"Si": 0.0, "O": 0.95, "Hf": 0.05, "Mo": 0.0, "V": 0.0}, "lowest_empty_state_shares": {"Si": 0.02, "O": 0.34, "Hf": 0.0, "Mo": 0.52, "V": 0.12}, "threshold_shift_V": -0.777, "largest_force_left_eV_per_angstrom": 0.096, "dopants": {"Mo": {"effective_coordination_number": 4.23, "oxygen_bond_angstrom": 1.796, "share_of_its_oxygens_on_Si": 0.32, "share_of_its_oxygens_on_Hf": 0.36}, "V": {"effective_coordination_number": 3.5, "oxygen_bond_angstrom": 1.698, "share_of_its_oxygens_on_Si": 0.14, "share_of_its_oxygens_on_Hf": 0.29}}, "Si_O_Si_bridges": 41, "oxygens_on_one_Si": 15, "O_O_bonds": 0}, "structure_from_the_learned_potentials": {"cell_angstrom": [10.5, 10.5, 30.0], "elements": "Si O O Si O O Si O O O O O O O O O O O Si Si O Si O O O O Si Si O O Si O O Si Si O Si O Si Si O O O O Si Si O O O O O O O Si Si O O O Si Si Si O O Si O O O Si O O O Si O Hf Hf O Hf O O O Hf O O Hf O O O O O O Hf Hf Hf O O O O Hf O Hf Hf O O Hf Hf O O Hf O Hf Hf O Hf O Hf O Hf O O O O O Hf O O Hf O O O Hf O O O O O O O O O O O Hf O Hf Mo O Mo O O O O O Mo O O O V O O O O Mo Mo O Mo O O O O O V O O O O", "tags": "1101100101110010011011110110010001000101000001111001001000110110100010101112221221122122211212112222111212211222211211112211221211212112212211121111111111111111111111111111111", "positions_angstrom": [[3.04, 9.438, 10.761], [3.038, 6.549, 9.613], [6.627, 9.704, 5.148], [8.939, 2.873, 11.616], [9.617, 3.785, 17.656], [6.718, 4.893, 7.342], [4.509, 2.993, 8.055], [5.914, 2.884, 8.868], [7.6, 8.615, 7.44], [10.247, 2.782, 12.572], [5.481, 6.243, 11.276], [7.008, 10.197, 9.531], [5.556, 5.339, 5.005], [1.045, 4.351, 5.666], [4.074, 9.661, 9.543], [8.348, 3.036, 8.005], [1.243, 9.675, 5.279], [7.317, 4.875, 9.888], [1.575, 6.121, 10.238], [0.204, 8.68, 6.056], [3.688, 8.223, 11.641], [7.143, 0.302, 11.035], [0.568, 0.435, 12.828], [0.393, 6.975, 9.55], [4.457, 6.346, 7.124], [5.708, 0.754, 11.611], [4.87, 7.31, 12.322], [7.862, 9.688, 6.225], [9.864, 2.401, 5.968], [1.379, 4.556, 10.082], [4.021, 10.445, 8.165], [7.293, 3.114, 5.557], [2.915, 6.08, 5.032], [0.595, 3.23, 9.636], [3.371, 5.82, 8.187], [4.822, 3.277, 6.476], [7.117, 3.914, 8.586], [8.243, 1.47, 11.163], [1.555, 5.878, 5.921], [7.005, 6.269, 10.67], [3.652, 4.265, 8.605], [3.831, 10.454, 5.044], [1.917, 5.953, 7.502], [3.85, 1.557, 8.254], [6.113, 4.17, 6.003], [1.026, 1.842, 12.192], [7.066, 7.488, 9.616], [7.961, 6.698, 11.91], [3.123, 0.266, 11.669], [1.891, 1.73, 5.897], [5.171, 9.845, 7.183], [1.148, 1.967, 10.532], [8.015, 0.734, 6.714], [0.844, 2.901, 6.402], [3.446, 0.646, 20.162], [9.223, 9.119, 5.547], [2.683, 10.059, 7.329], [0.941, 3.118, 8.015], [0.292, 8.565, 9.244], [7.755, 8.823, 9.047], [2.395, 0.167, 5.842], [1.879, 8.701, 13.629], [9.806, 7.933, 13.093], [8.362, 2.306, 6.534], [1.528, 9.194, 10.153], [4.749, 7.971, 5.126], [0.517, 7.113, 5.664], [4.431, 6.442, 5.51], [9.28, 8.997, 9.627], [0.293, 8.938, 7.663], [9.564, 3.461, 10.209], [5.069, 9.499, 5.584], [5.49, 7.396, 21.287], [8.95, 4.042, 19.67], [9.126, 0.165, 19.767], [3.705, 9.133, 23.176], [4.822, 7.384, 23.464], [6.187, 0.381, 24.937], [4.979, 3.853, 21.403], [3.703, 5.638, 23.176], [4.82, 0.383, 23.462], [7.105, 2.948, 18.803], [5.531, 8.137, 16.583], [7.486, 9.127, 24.565], [3.705, 2.135, 23.174], [6.084, 4.992, 14.098], [8.955, 5.63, 23.176], [6.231, 2.127, 22.978], [8.63, 0.377, 24.987], [2.404, 0.548, 21.438], [0.966, 10.487, 17.558], [2.237, 9.131, 24.569], [6.105, 5.506, 20.78], [3.381, 3.885, 24.988], [2.388, 7.243, 20.917], [1.989, 1.278, 19.184], [8.63, 3.876, 24.986], [4.82, 3.886, 23.462], [8.635, 7.379, 24.993], [7.482, 2.126, 24.563], [6.187, 2.274, 20.765], [6.783, 5.582, 16.947], [4.372, 1.946, 19.606], [2.234, 2.134, 24.564], [6.281, 9.234, 20.83], [0.938, 3.884, 24.938], [8.956, 9.127, 23.176], [1.537, 9.019, 20.933], [7.493, 3.811, 21.082], [10.074, 7.379, 23.468], [10.07, 3.878, 23.463], [0.985, 9.122, 22.985], [7.485, 5.628, 24.565], [3.234, 9.58, 19.628], [0.008, 9.582, 14.109], [3.386, 7.386, 24.995], [1.006, 2.146, 20.847], [10.339, 7.391, 21.312], [1.462, 6.29, 14.784], [9.777, 2.157, 19.802], [6.233, 9.125, 22.981], [6.193, 7.379, 24.938], [3.661, 3.774, 18.807], [10.316, 3.99, 21.354], [6.188, 3.882, 24.936], [2.234, 5.634, 24.568], [2.215, 3.867, 20.373], [0.981, 2.127, 22.98], [7.884, 5.967, 19.796], [1.246, 5.632, 20.911], [6.232, 5.629, 22.98], [0.366, 4.069, 15.197], [0.983, 5.628, 22.982], [4.818, 3.193, 17.216], [5.625, 9.127, 18.973], [3.38, 0.385, 24.987], [8.954, 2.126, 23.172], [10.463, 5.644, 19.342], [0.943, 7.378, 24.943], [0.939, 0.383, 24.938], [7.365, 0.64, 20.617], [9.348, 7.356, 19.464], [4.918, 0.322, 21.256], [10.07, 0.378, 23.463], [7.105, 7.167, 16.496], [8.435, 9.589, 14.294], [4.165, 1.819, 12.159], [10.406, 0.24, 21.329], [7.724, 7.126, 14.818], [5.182, 2.5, 13.529], [7.78, 9.513, 11.838], [3.122, 9.941, 17.085], [2.165, 6.986, 13.443], [3.3, 7.357, 18.102], [0.576, 9.484, 15.941], [8.175, 8.815, 20.222], [6.647, 3.536, 13.931], [1.515, 6.347, 11.858], [6.268, 1.0, 17.15], [0.349, 9.045, 19.24], [2.105, 4.214, 17.546], [0.629, 3.483, 16.744], [4.181, 8.764, 17.869], [1.014, 1.741, 16.525], [7.988, 8.232, 13.142], [8.444, 7.699, 17.567], [4.236, 2.949, 10.948], [6.026, 8.122, 13.073], [9.57, 0.338, 17.895], [3.949, 6.547, 13.484], [6.414, 2.578, 17.159], [4.839, 5.233, 19.259], [7.169, 2.998, 15.502], [2.45, 2.349, 12.844], [7.804, 3.601, 12.543]]}, "structure_after_r2SCAN": {"cell_angstrom": [10.5, 10.5, 30.0], "elements": "Si O O Si O O Si O O O O O O O O O O O Si Si O Si O O O O Si Si O O Si O O Si Si O Si O Si Si O O O O Si Si O O O O O O O Si Si O O O Si Si Si O O Si O O O Si O O O Si O Hf Hf O Hf O O O Hf O O Hf O O O O O O Hf Hf Hf O O O O Hf O Hf Hf O O Hf Hf O O Hf O Hf Hf O Hf O Hf O Hf O O O O O Hf O O Hf O O O Hf O O O O O O O O O O O Hf O Hf Mo O Mo O O O O O Mo O O O V O O O O Mo Mo O Mo O O O O O V O O O O", "tags": "1101100101110010011011110110010001000101000001111001001000110110100010101112221221122122211212112222111212211222211211112211221211212112212211121111111111111111111111111111111", "positions_angstrom": [[3.032, 9.408, 10.747], [3.026, 6.54, 9.613], [6.627, 9.704, 5.148], [8.929, 2.833, 11.606], [9.547, 3.682, 17.551], [6.718, 4.893, 7.342], [4.509, 2.993, 8.055], [5.914, 2.886, 8.865], [7.6, 8.615, 7.44], [10.23, 2.717, 12.563], [5.469, 6.218, 11.255], [6.993, 10.2, 9.505], [5.556, 5.339, 5.005], [1.045, 4.351, 5.666], [4.067, 9.639, 9.531], [8.348, 3.036, 8.005], [1.243, 9.675, 5.279], [7.324, 4.875, 9.879], [1.562, 6.105, 10.239], [0.204, 8.68, 6.056], [3.669, 8.191, 11.634], [7.115, 0.281, 11.019], [0.565, 0.366, 12.749], [0.381, 6.955, 9.54], [4.457, 6.346, 7.124], [5.689, 0.732, 11.61], [4.855, 7.278, 12.307], [7.862, 9.688, 6.225], [9.864, 2.401, 5.968], [1.375, 4.539, 10.087], [4.021, 10.445, 8.165], [7.293, 3.114, 5.557], [2.915, 6.08, 5.032], [0.592, 3.216, 9.631], [3.371, 5.82, 8.187], [4.822, 3.277, 6.476], [7.117, 3.914, 8.586], [8.226, 1.438, 11.148], [1.555, 5.878, 5.921], [6.995, 6.266, 10.654], [3.652, 4.265, 8.605], [3.831, 10.454, 5.044], [1.917, 5.953, 7.502], [3.85, 1.557, 8.254], [6.113, 4.17, 6.003], [1.015, 1.792, 12.163], [7.036, 7.491, 9.606], [7.961, 6.674, 11.884], [3.112, 0.23, 11.656], [1.891, 1.73, 5.897], [5.171, 9.845, 7.183], [1.147, 1.944, 10.509], [8.015, 0.734, 6.714], [0.844, 2.901, 6.402], [3.336, 0.586, 20.034], [9.223, 9.119, 5.547], [2.683, 10.059, 7.329], [0.941, 3.118, 8.015], [0.282, 8.547, 9.24], [7.742, 8.819, 9.046], [2.395, 0.167, 5.842], [1.877, 8.649, 13.638], [9.795, 7.902, 13.052], [8.362, 2.306, 6.534], [1.519, 9.171, 10.144], [4.749, 7.971, 5.126], [0.517, 7.113, 5.664], [4.431, 6.442, 5.51], [9.27, 8.98, 9.621], [0.293, 8.938, 7.663], [9.563, 3.432, 10.21], [5.069, 9.499, 5.584], [5.38, 7.328, 21.162], [8.85, 3.983, 19.543], [9.007, 0.106, 19.652], [3.598, 9.072, 23.047], [4.715, 7.324, 23.336], [6.08, 0.321, 24.809], [4.866, 3.79, 21.263], [3.596, 5.578, 23.048], [4.713, 0.323, 23.334], [7.011, 2.842, 18.682], [5.408, 7.998, 16.461], [7.378, 9.066, 24.437], [3.598, 2.075, 23.046], [6.105, 4.978, 14.095], [8.848, 5.57, 23.048], [6.124, 2.067, 22.85], [8.522, 0.317, 24.859], [2.293, 0.501, 21.31], [0.867, 10.423, 17.468], [2.13, 9.071, 24.441], [6.0, 5.447, 20.649], [3.274, 3.825, 24.86], [2.265, 7.196, 20.802], [1.873, 1.236, 19.057], [8.522, 3.815, 24.858], [4.712, 3.826, 23.334], [8.527, 7.319, 24.865], [7.375, 2.066, 24.435], [6.079, 2.208, 20.644], [6.766, 5.488, 16.855], [4.258, 1.88, 19.479], [2.127, 2.073, 24.436], [6.169, 9.168, 20.705], [0.831, 3.824, 24.81], [8.849, 9.066, 23.047], [1.415, 8.971, 20.813], [7.382, 3.745, 20.945], [9.966, 7.318, 23.339], [9.962, 3.818, 23.335], [0.878, 9.062, 22.857], [7.378, 5.568, 24.437], [3.089, 9.536, 19.475], [-0.01, 9.53, 14.05], [3.279, 7.326, 24.867], [0.902, 2.097, 20.723], [10.222, 7.327, 21.187], [1.461, 6.224, 14.776], [9.655, 2.094, 19.726], [6.126, 9.065, 22.853], [6.086, 7.319, 24.81], [3.569, 3.716, 18.682], [10.213, 3.947, 21.225], [6.081, 3.822, 24.808], [2.127, 5.574, 24.44], [2.112, 3.821, 20.24], [0.874, 2.067, 22.852], [7.78, 5.904, 19.677], [1.132, 5.581, 20.783], [6.125, 5.569, 22.852], [0.269, 4.027, 15.082], [0.875, 5.567, 22.854], [4.734, 3.113, 17.099], [5.494, 9.047, 18.856], [3.273, 0.325, 24.859], [8.847, 2.066, 23.044], [10.349, 5.593, 19.208], [0.836, 7.318, 24.815], [0.832, 0.323, 24.81], [7.241, 0.569, 20.495], [9.234, 7.301, 19.352], [4.792, 0.251, 21.125], [9.963, 0.318, 23.335], [7.011, 7.086, 16.396], [8.428, 9.588, 14.237], [4.139, 1.792, 12.133], [10.3, 0.167, 21.2], [7.712, 7.088, 14.748], [5.134, 2.532, 13.493], [7.732, 9.474, 11.793], [3.059, 9.883, 16.93], [2.17, 6.937, 13.447], [3.144, 7.307, 17.983], [0.494, 9.36, 15.894], [8.058, 8.747, 20.124], [6.623, 3.506, 13.892], [1.492, 6.342, 11.852], [6.154, 0.894, 17.032], [0.222, 8.985, 19.12], [2.024, 4.13, 17.406], [0.546, 3.4, 16.61], [4.067, 8.689, 17.735], [0.912, 1.656, 16.364], [7.967, 8.21, 13.114], [8.287, 7.694, 17.488], [4.189, 2.889, 10.89], [6.002, 8.102, 13.059], [9.479, 0.306, 17.786], [3.954, 6.496, 13.466], [6.319, 2.473, 17.056], [4.76, 5.172, 19.112], [7.14, 2.906, 15.435], [2.427, 2.303, 12.831], [7.785, 3.566, 12.517]]}, "run_times": ["melt and quench of 2 cells with the learned potential PET-MAD, 64 runs (175 atoms): 3,344 to 6,126 s each on 4 vCPUs (AMD EPYC, Intel Xeon).", "r²SCAN relaxation, 128 runs (175 atoms): 108 to 1,922 s each on 16 vCPUs (AMD EPYC, Intel Xeon).", "HSE06 single point, 3 runs (175 atoms): 608 to 1,364 s each on 16 vCPUs (AMD EPYC, Intel Xeon)."]}